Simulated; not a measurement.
{"fragment": "N2H4", "formula": "H4N2", "covered_by": "Br*, 4 in the cell, or 3.6 a nm²", "face": "Mo(110)", "about": "Part of a network of reactions for the thermal atomic layer deposition of Mo on itself. The slab was cut from the crystal at rev-vdW-DF2's lattice (a = 3.149 Å), and is 6.7 Å thick, with its lowest 50% of atoms held. In rev-vdW-DF2's tests of this slab with Cl, CO and an adatom, a finer k-mesh than the energies' moved an energy of adsorption by up to 0.03 eV (1.5%), a wider cell (where the site was the same) by 0.02 eV (0.8%), and more held layers by 0.02 eV (0.9%), where the percentages are of those energies' mean size. ", "method": "Plane-wave PAW DFT in our DFT code. rev-vdW-DF2 made the structures and vibrations, from starts that learned potentials proposed, and r²SCAN+rVV10, optB88-vdW and RPBE are single points on those structures. optB88-vdW is close kin to rev-vdW-DF2, so their agreement shows little. RPBE has no dispersion, so it binds large fragments too weakly, to the slab and to each other. A star marks what is adsorbed. Energies are electronic, with no zero-point energy unless they say so. PET-MAD ran with D3 dispersion. The slab is Mo64, with its lowest 32 atoms held, in a cell of 1.12 nm² by 22.5 Å, with a dipole correction. Its k-mesh is 2×2 shifted for structures and 3×3 for energies, which are extrapolated from a Gaussian smearing of 0.2 eV. Each energy had a search for lower electronic states. rev-vdW-DF2's also tested for a magnet, and the other methods have spin only where it found one. In a bond or a structure the slab's atoms are marked (s) and the layer's (l), and z is from the slab's highest atom under the layer alone. Atoms count as bonded within 1.22 times the sum of their covalent radii plus 0.1 Å, and hollows of different stacking aren't told apart. Wavenumbers are with the slab held still, so by the reduced mass the stretch of a bond to one of its atoms is too low, by up to about half where that atom is much the lighter. The layer is held still too, so the stretch of a heavy atom's bond to one of its light atoms can be several times too low. The layer's copies are spectators, and whatever the equation names is added to them. Every structure has that same count, which stay whole on the slab but are arranged anew, and its energy is taken against the layer alone, as its own search arranged it, which needn't be the lowest way. What is added can squeeze the spectators into the rest of a small cell, which can cost more than on a wide face at this coverage. Only a metal atom that is added, bare or in a complex, may bond to spectators, and not if one of its ligands is their like. Any other bond to one counts as another species, and so as another step. Whether such a layer would form, or last at a process's temperature, isn't tested here.", "the_layer_alone_in_rev-vdW-DF2": {"copies_by_their_bonds": {"Br to 3 Mo": 4}}, "known_errors": ["Against 9 binding energies of H, O and small molecules on Ru, Rh and Ir, derived from measurements, the mean absolute error was 0.33 eV (29% of the mean size) in rev-vdW-DF2, 0.49 (43%) in r²SCAN+rVV10, 0.33 (29%) in optB88-vdW and 0.29 (25%) in RPBE. In rev-vdW-DF2, all of them were too strong. RPBE's error is mostly that of NH₃ and two alkanes, which it binds too weakly or not at all. In rev-vdW-DF2, 7 differences between them of over 0.2 eV (0.61 on average) were 25% off, and 100% had the right sign. So rev-vdW-DF2 missed our pass mark (0.2 eV and 25%, with differences under 50% off and 85% right in sign). Trends between faces are barely tested. No measured case had a halogen, a precursor or a large ligand, or was on Mo or a compound.", "That check is of clean faces. Among spectators only two values were checked, water's binding among O on Ru and CO's barrier to burning among O on Rh (with 0.44 of a layer, against the measured 0.5), and the mean absolute error was 0.18 eV (20% of the mean size) in rev-vdW-DF2, 0.33 (37%) in r²SCAN+rVV10, 0.18 (21%) in optB88-vdW and 0.27 (30%) in RPBE. These are too few for a pass.", "A lower arrangement may exist. A fragment that is no step's reactant has seldom had such a start.", "Of 161 random states and tops on covered faces, a search twice as long from another seed found one lower by over 0.1 eV for 29 (18%), by 1.12 eV at most, and only a higher one for 25. It found one for 1 of the 2 that had none.", "In 14 random cases with no spin in the narrower cells, VASP's r²SCAN+rVV10 gave the saddles' heights over their two ends within 0.008 eV of this program's on average (1.0% of their mean size), and 0.04 eV at worst."], "search": "The learned potential PET-MAD relaxed 72 starts, and then 32 changes to the lowest. Another learned potential relaxed the lowest again. DFT relaxed 4 of the proposed structures.", "reaction": "N2H4(g) → N2H4*", "its_energy_eV": {"covered": {"rev-vdW-DF2": -1.74, "r²SCAN+rVV10": -1.87, "optB88-vdW": -1.75, "RPBE": -0.82, "range": "1.05 eV, 68% of their mean size (0.13 eV without RPBE)", "signs": "agree"}, "clean": {"rev-vdW-DF2": -1.73, "r²SCAN+rVV10": -1.88, "optB88-vdW": -1.71, "RPBE": -0.91}}, "rise_from_the_clean_face_eV": {"rev-vdW-DF2": -0.01, "r²SCAN+rVV10": 0.01, "optB88-vdW": -0.04, "RPBE": 0.09, "range": "0.13 eV, of values near zero (0.05 eV without RPBE)", "signs": "differ, but only by RPBE's"}, "in_rev-vdW-DF2": {"bonded": "N to 1 Mo (×2)", "bonded_on_the_clean_face": "N to 1 Mo (×2)", "bonds_to_the_slab_Å": {"N1–Mo(s)": [2.28], "N4–Mo(s)": [2.28]}, "own_bonds_Å": {"N1–H2": 1.03, "N1–H3": 1.03, "N1–N4": 1.47, "N4–H5": 1.03, "N4–H6": 1.03}, "bader_charge_e": 0.07, "bader_charges_e": {"N1": -0.74, "H2": 0.38, "H3": 0.39, "N4": -0.74, "H5": 0.39, "H6": 0.38}, "work_function_eV": {"the_layer_alone": 4.43, "with_it": 3.7}, "wavenumbers_cm-1": "127 145 169 314 382 468 504 875 1081 1093 1124 1334 1527 1539 3241 3251 3329 3340", "to_the_nearest_spectators_Å": ["H5–Br(l) 2.59", "H3–Br(l) 2.65", "H2–Br(l) 2.90"], "structure_Å": "N1 0.00 0.00 2.19; H2 0.47 -0.69 2.79; H3 0.18 0.94 2.56; N4 -1.46 -0.22 2.20; H5 -1.63 -1.17 2.56; H6 -1.91 0.46 2.82; Mo(s) 0.60 -0.10 -0.01; Mo(s) -2.14 -0.05 0.03; Br(l) -2.66 -3.52 2.12; Br(l) 1.22 3.34 2.11; Br(l) 3.05 -1.84 2.12"}, "run_times": ["a search for a fragment's layers with the learned potential PET-MAD (78 atoms): 1,186 s on 16 vCPUs (AMD EPYC).", "anneals by molecular dynamics, and relaxations with a learned potential, and not DFT (68 atoms): 87 s on one shared H100.", "relaxations with a learned potential, and not DFT, 2 runs (68 to 74 atoms): 1 to 2 s each on one shared H100.", "rev-vdW-DF2 relaxation of a slab in our DFT code, 8 runs (68 to 74 atoms): 43 to 194 s each on 16 vCPUs (AMD EPYC, Intel Xeon).", "rev-vdW-DF2 single point on a slab in our DFT code, with a search for lower electronic states, 3 runs (68 to 74 atoms): 23 to 275 s each on 16 vCPUs (AMD EPYC).", "a search for a fragment's poses with the learned potential PET-MAD (70 atoms): 176 s on 16 vCPUs (AMD EPYC).", "a search for a fragment's poses among spectators with the learned potential PET-MAD (74 atoms): 193 s on 16 vCPUs (AMD EPYC).", "r²SCAN+rVV10 single point on a slab in our DFT code, with a search for lower electronic states, 2 runs (68 to 74 atoms): 98 to 118 s each on 16 vCPUs (AMD EPYC).", "optB88-vdW single point on a slab in our DFT code, with a search for lower electronic states, 2 runs (68 to 74 atoms): 29 to 90 s each on 16 vCPUs (AMD EPYC).", "RPBE single point on a slab in our DFT code, with a search for lower electronic states, 2 runs (68 to 74 atoms): 28 to 36 s each on 16 vCPUs (AMD EPYC).", "rev-vdW-DF2 force constants of an adsorbate by finite differences in our DFT code (74 atoms): 563 s on 16 vCPUs (AMD EPYC)."]}